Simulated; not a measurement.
{"step": "SiN(CH3)2* → N(CH3)2* + Si*", "face": "NiSi(111)", "about": "Part of a network of reactions for the thermal atomic layer deposition of NiSi on itself. The slab was cut from the crystal at rev-vdW-DF2's lattice (a = 5.156, b = 3.364, c = 5.600 Å), and is 8.2 Å thick, with its lowest 57% of atoms held and Ni and Si outermost. In rev-vdW-DF2 it had the lowest surface energy, by only 1 to 3%, of 39 endings of 9 low-index faces that aren't polar, each in its smallest cell, at chemical potentials midway between those of the film's equilibria with its two neighbouring solids. In rev-vdW-DF2's tests of this slab with Cl, CO and an adatom, a finer k-mesh than the energies' moved an energy of adsorption by up to 0.01 eV (0.8%), a wider cell (where the site was the same) by 0.009 eV (0.7%), and more held layers by 0.03 eV (2.3%), where the percentages are of those energies' mean size.", "method": "Plane-wave PAW DFT in our DFT code. rev-vdW-DF2 made the structures and vibrations, from starts that learned potentials proposed, and r²SCAN+rVV10, optB88-vdW and RPBE are single points on those structures. optB88-vdW is close kin to rev-vdW-DF2, so their agreement shows little, and RPBE has no dispersion, so it binds large fragments too weakly. A star marks what is adsorbed. Each fragment is alone in its cell on a clean face, where a film that grows is crowded and rough. Energies are electronic, with no zero-point energy unless they say so. The slab is Ni42Si48, with its lowest 51 atoms held, in a cell of 1.16 nm² by 25 Å, with a dipole correction. Its k-mesh is 2×2 shifted for structures and 3×3 shifted for energies, which are extrapolated from a Gaussian smearing of 0.2 eV. Each energy had a search for lower electronic states. rev-vdW-DF2's also tested for a magnet, and the other methods have spin only where it found one. Wavenumbers are with the slab held still, so by the reduced mass the stretch of a bond to one of its atoms is too low, by up to about half where that atom is much the lighter. Reactants and products are each at their lowest found, and apart, from runs that aren't among those timed here. Atoms count as bonded within 1.22 times the sum of their covalent radii plus 0.1 Å, and hollows of different stacking aren't told apart.", "search": "The learned potential PET-MAD began 18 scans and 40 guesses with the bonds half made, and refined the lowest, which it also tried at 24 other places. Another learned potential climbed from 32 copies of the lowest tops. DFT tried 2 of the lowest paths, and a lower one may exist. Moves between sites and conformers are taken to be faster than the step. One calculator jumped between all these structures, which is the likely cause of any warning on its trajectory's energy.", "known_errors": ["Against 15 barriers of small molecules on Ru, Rh, Ir and NiAl, derived from measurements (three are those of functionals that match molecular beams, one of them RPBE), the mean absolute error was 0.41 eV (46% of the mean size) in rev-vdW-DF2, 0.50 (55%) in r²SCAN+rVV10, 0.35 (39%) in optB88-vdW and 0.16 (18%) in RPBE. On average rev-vdW-DF2 put the 7 from the gas 0.56 eV (77%) too low, the 5 splittings on the surface 0.29 eV (31%) too low and the 3 recombinations 0.28 eV (22%) too high. In rev-vdW-DF2, 29 differences between them of over 0.2 eV (0.87 on average) were 58% off, and 86% had the right sign. So rev-vdW-DF2 missed our pass mark (0.2 eV and 25%, with differences under 50% off and 85% right in sign). RPBE met it. Trends between faces are barely tested. No measured case had a halogen, a precursor or a large ligand, or was on Mo or a silicide.", "A random 162 steps were searched again on PET-MAD alone, about three times as hard and from another seed. In rev-vdW-DF2 its top was over 0.1 eV lower (about 14% of a typical barrier) in 24, and that much higher in 11. Only 10 of the lower ones were converged saddles that lead to the products, and those were at most 0.5 eV lower.", "As a test of the program alone, VASP made r²SCAN+rVV10 single points on the same structures for 1099 steps of smaller fragments without spin. Its barriers differed from our DFT code's by a mean 0.004 eV (0.6% of their mean size), and by at most 0.03."], "outcome": "The top is a saddle that was converged on DFT's forces, with a negative curvature along its mode. DFT relaxations from its two sides gave the structures before and after it. Those could stop at 0.05 eV/Å, so either may be a shelf and no true minimum.", "top_above_the_reactants_eV": {"rev-vdW-DF2": 0.31, "r²SCAN+rVV10": 0.52, "optB88-vdW": 0.15, "RPBE": 0.34, "range": "0.37 eV, 112% of their mean size (0.37 eV without RPBE)"}, "reaction_energy_eV": {"rev-vdW-DF2": -0.32, "r²SCAN+rVV10": -0.28, "optB88-vdW": -0.43, "RPBE": -0.48, "range": "0.20 eV, 53% of their mean size (0.15 eV without RPBE)", "signs": "agree"}, "rates": {"about": "By transition-state theory, at kT/h over the highest in free energy of the top and the two sides, with no tunnelling, diffusion or count of equivalent paths. Where two fragments meet, a constant is per site, and is to be multiplied by both coverages. The adsorbate's atoms vibrate harmonically on a rigid slab, with imaginary modes and those under 50 cm⁻¹ raised to that, which understates the entropy of what is loosely bound.", "°C": [200, 300, 400], "forward": {"rev-vdW-DF2_zero_point_change_to_the_top_eV": -0.05, "rev-vdW-DF2_prefactor_over_the_top_at_300_°C_per_s": "2.1e+13", "log10_rate_constant_per_s": {"rev-vdW-DF2": [10.5, 11.0, 11.4], "r²SCAN+rVV10": [8.2, 9.1, 9.8], "optB88-vdW": [12.2, 12.4, 12.6], "RPBE": [10.2, 10.8, 11.2], "range": [4.0, 3.3, 2.8], "range_without_RPBE": [4.0, 3.3, 2.8]}}, "backward": {"rev-vdW-DF2_zero_point_change_to_the_top_eV": 0.0, "rev-vdW-DF2_prefactor_over_the_top_at_300_°C_per_s": "1.1e+12", "log10_rate_constant_per_s": {"rev-vdW-DF2": [5.3, 6.5, 7.3], "r²SCAN+rVV10": [3.5, 5.0, 6.0], "optB88-vdW": [5.9, 6.9, 7.7], "RPBE": [3.3, 4.8, 5.9], "range": [2.6, 2.1, 1.8], "range_without_RPBE": [2.4, 1.9, 1.7]}}}, "in_rev-vdW-DF2": {"apart": {"SiN(CH3)2*": "N to 1 Si; Si to 3 Ni and 3 Si", "N(CH3)2*": "N to 1 Si", "Si*": "Si to 2 Ni and 3 Si"}, "along_the_path": {"before": {"eV_against_the_top_on_the_structures_mesh": -0.18, "parting_N5–Si10_Å": 2.04, "bonded": "N to 1 Si; Si to 1 Ni and 2 Si"}, "top": {"eV_against_the_top_on_the_structures_mesh": 0.0, "parting_N5–Si10_Å": 2.76, "bonded": "N to 1 Si; Si to 2 Si"}, "after": {"eV_against_the_top_on_the_structures_mesh": -0.22, "parting_N5–Si10_Å": 3.99, "bonded": "N to 1 Si; Si to 1 Ni and 3 Si"}}, "at_the_top": {"bonds_to_the_slab_Å": {"N5–Si(s)": [1.79], "Si10–Si(s)": [2.35, 2.35]}, "own_bonds_Å": {"C1–N5": 1.47, "N5–C6": 1.47}, "bader_charge_e": -0.45, "bader_charges_e": {"C1": 0.32, "N5": -1.38, "C6": 0.31, "Si10": 0.23}, "work_function_eV": {"clean": 4.92, "with_it": 4.4}, "largest_move_of_a_slab_atom_Å": 0.23, "wavenumbers_cm-1": "123i 84 90 124 173 200 264 267 284 290 312 525 915 1027 1068 1114 1122 1216 1383 1406 1413 1427 1430 1447 2889 2893 2954 2958 2980 3009", "structure_Å": "C1 0.00 0.00 2.53; H2 -0.92 -0.10 1.93; H3 0.32 -1.01 2.85; H4 -0.25 0.59 3.42; N5 1.04 0.69 1.77; C6 2.17 1.05 2.64; H7 2.92 1.63 2.08; H8 2.66 0.15 3.06; H9 1.80 1.67 3.47; Si10 -0.12 3.12 1.15; Si(s) 1.44 0.23 0.09; Si(s) -1.57 2.54 -0.60; Si(s) 1.69 3.56 -0.28"}}, "run_times": ["a search for a fragment's poses with the learned potential PET-MAD (100 atoms): 706 s on 16 vCPUs (AMD EPYC).", "a search for a step's saddles with the learned potential PET-MAD (100 atoms): 2,022 s on 16 vCPUs (AMD EPYC).", "rev-vdW-DF2 search for a saddle and its ends in our DFT code, with the learned potential PET-MAD choosing the steps (100 atoms): 852 s on 16 vCPUs (AMD EPYC).", "rev-vdW-DF2 relaxation of a slab in our DFT code (90 atoms): 40 s on 16 vCPUs (AMD EPYC).", "rev-vdW-DF2 single point on a slab in our DFT code, with a search for lower electronic states, 3 runs (90 to 100 atoms): 27 to 420 s each on 16 vCPUs (AMD EPYC).", "r²SCAN+rVV10 single point on a slab in our DFT code, with a search for lower electronic states, 2 runs (90 to 100 atoms): 126 to 257 s each on 16 vCPUs (AMD EPYC).", "optB88-vdW single point on a slab in our DFT code, with a search for lower electronic states, 2 runs (90 to 100 atoms): 44 to 79 s each on 16 vCPUs (AMD EPYC).", "RPBE single point on a slab in our DFT code, with a search for lower electronic states, 2 runs (90 to 100 atoms): 29 to 76 s each on 16 vCPUs (AMD EPYC).", "searches for saddles and their ends with a learned potential, and not DFT (100 atoms): 19 s on one shared H100.", "rev-vdW-DF2 force constants of an adsorbate by finite differences in our DFT code, 2 runs (100 atoms): 723 to 774 s each on 16 vCPUs (AMD EPYC)."]}